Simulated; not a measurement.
{"formula": "Hf2ZnSb3", "space_group": "P-4m2", "property": "optical response and colour of a metal", "method": {"name": "r²SCAN", "program": "dft", "known_error": "In our tests on 21 metals, its reflectance near 633 nm missed the measured one by 4 percentage points in the median, but by 19 to 28 in copper, TiN and AuAl₂, and in an earlier test by 38 in VN."}, "notes": ["The spectrum is that of independent particles, without local fields or spin–orbit coupling. The free electrons' damping isn't calculated, but taken as 0.1 eV. The transitions between bands are smeared by 0.1 eV, and their lifetimes, which would smooth peaks and dips, are left out.", "A reflectance is a flat surface's at normal incidence, and the colour is that of its mirror reflection in daylight. They and ε are means over polarisations. The film is free-standing and has that mean ε, and the sunlight is AM1.5G. The sphere is far smaller than the wavelength, and a value for a range is a mean over photon energy. The dip is the lowest clear local minimum from 390 to 750 nm, and its place is only rough.", "The lowest plasmon is taken as the first energy at which ε₁ rises through zero with an ε₂ under 2, or under 5 if that zero is sharp. The strongest peak of energy loss can lie far higher. Over 8 eV ε₁ often grazes zero, so the plasmon can be many eV wide, and another zero could have counted. Its energy hasn't been tested against measurement."], "structure": {"cell": {"a": 3.93, "c": 8.585}, "sites": [["Hf", "2g", 0, 0.5, 0.2653], ["Zn", "1a", 0, 0, 0], ["Sb", "1b", 0.5, 0.5, 0], ["Sb", "2g", 0, 0.5, 0.6244]], "relaxed_in": "r²SCAN", "starting_structure": "a calculated one, made by putting other elements into a structure from the Materials Project or the Crystallography Open Database and relaxing it with the learned potential PET-OMat"}, "values": {"unscreened_plasma_energy_of_free_electrons_eV": 3.96, "least_unscreened_plasma_energy_over_polarisations_eV": 2.58, "polarisation_of_plasmon_and_onset": "across c", "lowest_plasmon_eV": 16.97, "interband_onset_eV": null, "reflectance_percent": {"450 nm": 44, "550 nm": 40, "633 nm": 48, "650 nm": 48}, "permittivity_at_633_nm": {"ε1": 3.9, "ε2": 17}, "dip_in_reflectance": {"wavelength_nm": 550, "reflectance_percent": 40}, "interband_ε2": {"0.5 eV": 38, "0.75 eV": 36, "1 eV": 26, "1.25 eV": 21, "1.5 eV": 13, "2 eV": 16, "3 eV": 15, "5 eV": 15}, "colour_CIELAB": {"L*": 71, "a*": 5, "b*": -2, "C*": 5}, "sunlight_absorbed_by_an_opaque_piece_percent": 49, "daylight_through_a_10_nm_film_percent": 32, "width_of_hyperbolic_range_eV": 0.0, "absorption_of_a_small_sphere_in_water_um2_per_um3": {"400 to 700 nm": 12, "700 to 1350 nm": 6.7}, "mean_interband_ε2_from_800_to_2500_nm": 26}, "ground_state": {"method": "r²SCAN", "program": "dft", "energy_above_hull_meV_per_atom": 0, "magnetic_order": "none"}, "notes_on_the_results": {"notes": ["The free electrons' plasma energy is 3.96 eV (4.5 across c and 2.6 along c). The plasmon is given for light polarised across c, where the crystal conducts best. That polarisation's ε₁ first rises through zero at 1.48 eV, but with an ε₂ of 14 that is too damped to count as a plasmon. The lowest zero that is sharp, or has little loss, is the plasmon at 16.97 eV.", "Up to 8 eV, the mean ε₂ of the transitions between bands has local peaks of 42 at 0.4 eV, 18 at 1.8 eV and 20 at 3.4 eV. For light polarised across c, the ε₂ of the transitions between bands is already over 1 at 0.3 eV, the lowest energy that is looked at, so no onset is given. A clear window, in which it stays under 1 just above the plasmon, is looked for only where the plasmon lies under 5 eV.", "Between 0.5 and 5 eV, a small sphere of it in water absorbs with its most prominent peak at 2.12 eV, where its cross-section for each volume is 13 μm² per μm³ and ε is 3.8 + 13i for the polarisation that absorbs most. By 5 eV that cross-section has risen further, to 36. The sphere's plasmon needs ε₁ near −3.5 and a small ε₂.", "From 3.43 eV to 4.60 eV, ε₁ is negative for one polarisation and positive for another, and that is the widest of several such stretches. But to count as hyperbolic it has to be larger in size than ε₂ in both, and no such range is 0.05 eV wide. Within that stretch it comes nearest at 3.96 eV, where ε is 4.5 + 17i across c and −2.6 + 15i along c."]}, "run_times": {"this_property": ["r²SCAN single point with independent-particle optics (6 atoms, 432 k-points, 48 empty bands): 18 min on 4 vCPUs (AMD EPYC)."]}}